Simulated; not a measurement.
{"formula": "CuRh2Se4", "space_group": "Fd-3m", "property": "electron–phonon coupling and superconductivity", "method": {"name": "Harmonic phonons and their coupling to the electrons by linear response in r²SCAN, without spin–orbit coupling, and then the isotropic Eliashberg equations, with an assumed μ* of 0.13, the conventional value (arXiv:cond-mat/9604124), which we take at the phonons' root mean square energy", "program": "dft", "known_error": "In our tests on 39 superconductors it gave 0.3 to 5.5 times the measured transition temperature, and typically 1.3 times, on 20 its λ was typically 1.5 times the value inferred from experiment, and a few metals that hardly superconduct, or don't, got transitions of up to 12 K."}, "notes": ["The mesh of phonons stands for a supercell 15 Å wide. The electrons' smearing of 0.4 eV, with which the phonons were calculated, can hide a weak charge-density wave. For the sums over the Fermi surface, the phonons and their coupling were interpolated onto a much denser mesh.", "Our own script gets the gap at 0 K, which is Δ and not 2Δ, from the isotropic transition by Mitrović's fit, the coherence length from that gap, and the penetration depth from λ and the plasma energy, as means over directions for a crystal without defects."], "caution": "Some of these results are doubtful; see the notes after them.", "structure": {"origin_choice": 2, "cell": {"a": 10.303}, "sites": [["Cu", "8a", 0.125, 0.125, 0.125], ["Rh", "16d", 0.5, 0.5, 0.5], ["Se", "32e", 0.259, 0.259, 0.259]], "relaxed_in": "r²SCAN", "starting_structure": "a calculated one from the Materials Project"}, "values": {"electron_phonon_coupling_lambda": 0.83, "lambda_by_the_element_that_moves": {"Cu": 0.13, "Rh": 0.26, "Se": 0.44}, "three_lowest_branches_share_of_lambda_percent": 34, "most_strongly_coupled_share_of_the_zone_that_gives_half_of_lambda_percent": 43, "superconducting_temperature_K": 5.5, "superconducting_temperature_at_other_mu_star_K": {"0.10": 7.0, "0.16": 4.2}, "superconducting_temperature_anisotropic_K": 5.5, "superconducting_temperature_by_mcmillans_formula_K": 6.0, "superconducting_temperature_by_allen_and_dynes_formula_K": 6.3, "superconducting_gap_meV": 0.87, "gap_spread_percent": 3.6, "london_penetration_depth_nm": 140, "coherence_length_nm": 24, "sommerfeld_coefficient_with_phonon_enhancement_mJ_per_K2_per_mol_of_formula_units": 26, "states_of_both_spins_at_fermi_level_per_eV_per_atom": 0.86, "plasma_energy_eV": 2.0, "root_mean_square_fermi_speed_1e6_m_per_s": 0.18, "coupling_weighted_logarithmic_mean_phonon_energy_meV": 13, "coupling_weighted_root_mean_square_phonon_energy_meV": 17, "lambda_times_mean_square_phonon_energy_meV2": 240, "phonon_energy_below_which_half_of_lambda_lies_meV": 12, "highest_phonon_energy_meV": 30}, "measured": ["The measured electron–phonon coupling is 0.64, by McMillan's formula from the critical temperature, on a polycrystal (Li et al., arXiv:2408.11387, 2024).", "The measured superconducting critical temperature is 3.45 K, by electrical resistivity, on a polycrystal (He et al., arXiv:2202.03664, 2022).", "The measured Sommerfeld coefficient is 21.08 mJ/K² per mole of formula units, at up to 6 K, from the heat capacity, on a polycrystal (Li et al., arXiv:2408.11387, 2024).", "The coupling isn't measured directly. It is fitted to a tunnelling spectrum, or worked out from the critical temperature with an assumed Coulomb repulsion.", "A measured coefficient includes the enhancement of the electrons' mass by phonons and by spin fluctuations.", "Measured: Sommerfeld coefficient 3.01 mJ/(K² mol of atoms) (at up to 6 K, from the heat capacity, on a polycrystal).", "Measured: electron–phonon coupling constant 0.64 (cubic spinel, ceramic, by McMillan's formula, specific heat and Tc).", "Measured: superconducting temperature 3.5 K (spinel)."], "ground_state": {"method": "r²SCAN", "program": "dft", "energy_above_hull_meV_per_atom": 0, "magnetic_order": "none"}, "notes_on_the_results": {"notes": ["The density of states is averaged over much less than 0.1 eV, and a mean over that range differs from it.", "The anisotropic transition temperature is from equations that let the gap vary over the Fermi surface, and follow the density of states away from the Fermi level. At a quarter of that temperature, the middle 90% of the states at the Fermi level have gaps of 0.87 to 0.90 meV, a spread of 4% of their mean.", "With an eighth of the points on the mesh for the Fermi surface, λ comes out 14% higher, and the transition 1.9 K higher. That is usually mostly the coarser mesh's own error, and no error bar. The full mesh's density of states is within 3% of the converged one. The phonons' own mesh wasn't refined.", "The Fermi level lies on a narrow peak, where the density of states is 69% above its mean over about 0.2 eV either way. The smeared phonons don't feel that peak, and scattering would wash it out, so λ may be too high."]}, "run_times": {"this_property": ["r²SCAN single point, 2 runs (14 atoms): 9 s (4×4×4 k-mesh) and 22 s (7×7×7 k-mesh) on 4 vCPUs (AMD EPYC).", "r²SCAN relaxation (14 atoms, 5×5×5 k-mesh, 2 steps): 13 s on 4 vCPUs (AMD EPYC).", "r²SCAN DFPT electron–phonon coupling with its ground state, Boltzmann resistivity and Eliashberg equations (14 atoms, 4×4×4 k-mesh, 2×2×2 q-mesh, 12×12×12 fine k- and q-mesh): 90 min on 60 vCPUs (Intel Xeon).", "Together these used 91 vCPU-hours."]}}